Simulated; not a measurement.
{"formula": "TiNiGe", "space_group": "F-43m", "property": "lattice thermal conductivity", "of": {"temperature_K": 600}, "method": {"name": "the phonons' Boltzmann equation with three-phonon, four-phonon and isotope scattering, and wave-like tunnelling between branches, on forces from r²SCAN", "program": "The DFT code, phono3py 4.13 and FourPhonon 1.3, with our own scripts for the force constants", "known_error": "In our test of r²SCAN near 300 K on 44 crystals that are bonded in three dimensions, it lay typically 13% above single crystals' measured values and 50% above polycrystals', and one in ten was off by a factor of 2."}, "notes": ["The conductivity is a mean over directions, for the perfect lattice as it is at 0 K, whether or not that survives to this temperature.", "The force constants were fitted to the forces in 78 randomly displaced supercells, with Born charges found by perturbation theory with r²SCAN.", "The strongest bonds set the cubic forces' share, which says little of a loosely held atom.", "The carriers' medians are weighted by the heat that each mode carries, and that of the free path needn't be the product of the other two. These medians follow whichever modes still carry the heat, so more scattering can raise them.", "Branches are counted from the lowest at each wavevector.", "The phonons' mesh has 4,913 wavevectors, and a listed mode's share of the heat is that of all its equivalent wavevectors together. The modes nearest Γ also stand for the longer waves that the mesh misses, so their shares, and those of the lowest frequencies, depend on the mesh.", "Tunnelling between branches is in the conductivity, and is left out of the shares of the heat and of the medians.", "The grains' walls are taken to scatter every phonon.", "The crystal is taken as perfectly ordered, and any mixing of its elements on one kind of site, as in a solid solution, would usually lower the conductivity, and greatly if their masses differ widely.", "Wavevectors q are in the reciprocal axes of the conventional cell.", "The remaining notes are on the crystal's structure and ground state.", "In an intermetallic compound, boride, carbide or silicide of a transition metal, the gap in r²SCAN can be too wide as well as too narrow."], "structure": {"cell": {"a": 5.619}, "sites": [["Ti", "4a", 0, 0, 0], ["Ni", "4c", 0.25, 0.25, 0.25], ["Ge", "4b", 0.5, 0.5, 0.5]], "relaxed_in": "r²SCAN", "starting_structure": "a calculated one from the Alexandria database"}, "values": {"conductivity_W_per_m_K": 13, "isotopically_pure_conductivity_W_per_m_K": 14, "conductivity_in_100_nm_grains_W_per_m_K": 9.1, "frequency_below_which_heat_is_carried_in_100_nm_grains_cm-1": {"50%": 130, "90%": 227}, "percent_of_heat_by_the_lowest_three_branches_in_100_nm_grains": 84, "lattice_thermal_diffusivity_mm2_per_s": 4.7, "isochoric_heat_capacity_MJ_per_m3_K": 2.73, "heat_carriers": {"median_free_path_nm": 22, "median_speed_km_per_s": 3.4, "median_lifetime_ps": 5.9, "percent_of_heat_capacity_that_carries_half_the_heat": 2.8}, "frequency_below_which_heat_is_carried_cm-1": {"50%": 112, "90%": 214}, "percent_of_heat_by_frequency_cm-1": {"0 to 25": 5, "25 to 50": 14, "50 to 75": 12, "75 to 100": 12, "100 to 125": 14, "125 to 150": 14, "150 to 175": 10, "175 to 200": 6, "200 to 225": 5, "225 to 250": 4, "over 250": 4}, "percent_of_heat_by_branch": {"1": 26, "2": 26, "3": 36, "4": 4, "5": 2, "6": 4, "7 to 9": 2}, "modes_that_carry_the_most_heat": [{"branch": 3, "at": "q = (1/17, 1/17, 1/17)", "equivalent_wavevectors": 8, "frequency_cm-1": 40, "speed_km_per_s": 6.6, "lifetime_ps": 46, "percent_of_heat": 4.3}, {"branch": 3, "at": "q = (3/17, 1/17, 1/17)", "equivalent_wavevectors": 24, "frequency_cm-1": 74, "speed_km_per_s": 6.2, "lifetime_ps": 16, "percent_of_heat": 2.9}, {"branch": 2, "at": "q = (1/17, 1/17, 1/17)", "equivalent_wavevectors": 8, "frequency_cm-1": 22, "speed_km_per_s": 3.6, "lifetime_ps": 92, "percent_of_heat": 2.5}, {"branch": 1, "at": "q = (1/17, 1/17, 1/17)", "equivalent_wavevectors": 8, "frequency_cm-1": 22, "speed_km_per_s": 3.6, "lifetime_ps": 92, "percent_of_heat": 2.5}, {"branch": 3, "at": "q = (2/17, 0, 0)", "equivalent_wavevectors": 6, "frequency_cm-1": 44, "speed_km_per_s": 6.2, "lifetime_ps": 34, "percent_of_heat": 2.0}, {"branch": 3, "at": "q = (2/17, 2/17, 0)", "equivalent_wavevectors": 12, "frequency_cm-1": 64, "speed_km_per_s": 6.3, "lifetime_ps": 18, "percent_of_heat": 1.8}, {"branch": 3, "at": "q = (5/17, 3/17, 1/17)", "equivalent_wavevectors": 48, "frequency_cm-1": 127, "speed_km_per_s": 5.4, "lifetime_ps": 5.9, "percent_of_heat": 1.4}, {"branch": 2, "at": "q = (3/17, 1/17, 1/17)", "equivalent_wavevectors": 24, "frequency_cm-1": 44, "speed_km_per_s": 3.7, "lifetime_ps": 22, "percent_of_heat": 1.4}], "heat_capacity_weighted_anharmonic_linewidth_percent_of_frequency": 0.7, "cubic_forces_at_classical_thermal_displacements_percent_of_harmonic": 18, "four_phonon_percent_of_heat_carrying_phonons_scattering": 9, "tunnelling_percent_of_conductivity": 1}, "ground_state": {"method": "r²SCAN", "program": "dft", "energy_above_hull_meV_per_atom": 0, "magnetic_order": "none"}, "notes_on_the_results": {"notes": ["The conductivity would be 12% higher without four-phonon scattering, and 3% lower in the relaxation-time approximation.", "Our own correction for the longest sound waves, which phono3py's mesh samples poorly, gives 7% of the conductivity.", "By the fitted force constants, the lowest optical mode at Γ is 245 cm⁻¹, with 59% of its kinetic energy on Ge, 23% on Ni and 18% on Ti; and the lowest mode of the waves that double the cell, at L, is 141 cm⁻¹, moving the atoms mostly across the wavevector, with 45% of its kinetic energy on Ni, 40% on Ge and 14% on Ti. A mode can be low because its atoms are heavy, so these shares needn't show which atom is held most loosely.", "A separate calculation of its harmonic spectrum, by frozen waves, found no imaginary mode at its own wavevectors."]}, "run_times": {"this_property": ["Drawing of randomly displaced supercells: 1 s on 4 vCPUs (AMD EPYC).", "r²SCAN single point, 78 runs: from 11 s (18 atoms, 24 k-points) to 51 s (30 atoms, 18 k-points) on 4 vCPUs, summing to 30 min.", "r²SCAN single point, 4 runs (30 atoms): from 15 s (36 k-points) to 21 s (32 k-points) on 16 vCPUs (AMD EPYC), summing to 71 s.", "r²SCAN DFPT permittivity and Born charges with their ground state (3 atoms, 7×7×7 k-mesh, further k-points of its own for the field's response): 8 s on 4 vCPUs (Intel Xeon).", "phono3py and FourPhonon, phonon Boltzmann transport with three-phonon scattering and randomly sampled four-phonon processes, after a fit of force constants to given forces (3 atoms, 4,913 three-phonon q-points): 78 s on 16 vCPUs (Intel Xeon).", "Together these used 2.7 vCPU-hours."]}}